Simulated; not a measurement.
{"formula": "BiTiSbO6", "space_group": "P312", "property": "Pockels effect", "method": {"name": "r²SCAN perturbation theory for χ⁽²⁾, the Raman tensors, the Born charges and the vibrations at Γ, in a clamped cell at 0 K and at low optical frequency", "program": "The DFT code, with our own scripts for combining those by Veithen, Gonze and Ghosez's formula", "known_error": "The error of these figures isn't known, since our tests against measurement counted no such run."}, "notes": ["A direction in square brackets is a lattice vector's.", "The values leave out spin–orbit coupling.", "The remaining notes are on the crystal's structure and ground state.", "With spin–orbit coupling a gap in r²SCAN is usually too narrow, so it needn't be nearer the real one than the gap without."], "structure": {"cell": {"a": 5.231, "c": 4.961}, "sites": [["Bi", "1a", 0, 0, 0], ["Ti", "1d", "1/3", "2/3", 0.5], ["Sb", "1f", "2/3", "1/3", 0.5], ["O", "6l", 0.0022, 0.3715, 0.2825]], "relaxed_in": "r²SCAN", "starting_structure": "a calculated one, made by putting other elements into a structure from the Materials Project or the Crystallography Open Database and relaxing it with the learned potential PET-OMat"}, "values": {"largest_r_pm_per_V": null, "largest_n3r_pm_per_V": null, "largest_n3r_over_the_permittivity_along_the_field_pm_per_V": null}, "ground_state": {"method": "r²SCAN", "program": "dft", "energy_above_hull_meV_per_atom": 27, "magnetic_order": "none"}, "notes_on_the_results": {"notes": ["This run failed a check, so its figures are only in these notes, as calculated, and aren't given as values. A polar vibration, at 25 cm⁻¹, is too near zero to tell whether the crystal would distort, since for such a vibration a real frequency under 25 cm⁻¹ can't be told from an imaginary one. That vibration's kinetic energy is 41% Sb, 34% Bi and 17% O.", "The electrons' response keeps r²SCAN's own gap, which is about 2.4 eV on its k-mesh, though a mesh can miss the band edges. The cell is clamped, as above its acoustic resonances, so the part that a piezoelectric strain adds is left out.", "r in pm/V, with its electrons' and its ions' parts in brackets, and x along a and z along c: r₄₁ = −4.26 (0.00, −4.26), r₂₂ = −0.41 (+0.39, −0.80), and symmetry gives the rest.", "The largest coefficient for any polarisation of the light and direction of the field is 4.47 pm/V, for light polarised along [101] and a field at θ = 90° from z and φ = 90° from x. The clamped permittivity along that field is 39.2.", "Of that coefficient, taken as positive, the electrons give −0.20 pm/V and the ions +4.67. The ions' largest parts come from the vibrations at 93 cm⁻¹ (+2.47 pm/V, with its kinetic energy 55% on Bi, 22% on O and 19% on Sb), 346 cm⁻¹ (+1.63 pm/V, with 62% on Ti and 29% on O) and 291 cm⁻¹ (+0.66 pm/V, with 79% on O and 14% on Sb).", "The electrons' refractive index n at low frequency is 2.347 for light polarised across c and 2.280 along it. A field E changes the refractive index n by −n³rE/2.", "The product n³r reaches 55.4 pm/V, for about the same light and field as r.", "The ratio of n³r to the clamped permittivity along the field reaches 1.41 pm/V, for about the same light and field as r.", "The remaining notes are on the crystal's structure and ground state.", "Without spin–orbit coupling, a wide gap in r²SCAN of an oxide of Bi is typically within about 10% of the measured edge of absorption."]}, "run_times": {"this_property": ["r²SCAN DFPT Raman tensors and χ⁽²⁾ with their ground state (9 atoms, 5×5×5 k-mesh, further k-points of its own for the field's response): 37 s on 16 vCPUs (Intel Xeon).", "r²SCAN DFPT Γ-point phonons, permittivity and Born charges with their ground state (9 atoms, 150 k-points, further k-points of its own for the field's response): 44 s on 16 vCPUs (Intel Xeon).", "r²SCAN DFPT Γ-point phonons with their ground state (9 atoms, 576 k-points): 75 s on 16 vCPUs (Intel Xeon).", "Together these used 42 vCPU-minutes."]}}